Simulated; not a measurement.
{"formula": "K3Bi", "space_group": "P6_3cm", "property": "orbital make-up of the electronic states", "method": {"name": "r²SCAN+rVV10, with Löwdin's projections of the states", "program": "our DFT code", "known_error": "In our tests on 61 crystals, our DFT code and VASP agreed within 0.05 eV on a centre and 1 point on a share nine times in ten, but another choice of orbitals often changes a share by 10 to 60% of itself, and typically moves a centre by 0.1 eV, or by 0.3 for an early metal's d and 0.7 for a metal's p."}, "notes": ["Our DFT code projects the states on free atoms' orbitals, made orthogonal by Löwdin's method, and our own script averages over energy, so counts and shares are approximate.", "A shell's centre is the mean energy of the middle 80% of its filled states, over all its element's atoms, and its marks are the means around their 10% and 90% points. Its count includes its share of the bonds, so a formally empty shell has one too.", "Energies are from the valence-band top, and states are counted down to −17 eV. A shell may have gaps between its marks, so its centre is a mean and needn't be a level. Weight in a distant band can pull a mark far out, and the centre too.", "The shares of the highest filled and the lowest empty state are means over any states that are degenerate with them. Those within 0.3 eV can differ, since a flatter band nearby can outweigh that state.", "These states are calculated without spin–orbit coupling, which would split Bi 6p, and could mix or swap the make-up of the band edges.", "The remaining notes are on the crystal's structure and ground state.", "The ground state's two gaps alone don't show whether spin–orbit coupling has inverted the bands.", "Without spin–orbit coupling, the gap in r²SCAN+rVV10 of a compound of Pb, Bi or Po can be far wider than the real one, as it is in PbTe and Bi₂Te₃.", "With spin–orbit coupling a gap in r²SCAN+rVV10 is usually too narrow, unless the bands are inverted, so it needn't be nearer the real one than the gap without."], "caution": "Some of these results are doubtful; see the notes after them.", "structure": {"cell": {"a": 10.608, "c": 10.839}, "sites": [["K", "2a", 0, 0, 0], ["K", "4b", "1/3", "2/3", 0.0715], ["K", "6c", 0.3076, 0, 0.2129], ["K", "6c", 0.3562, 0, 0.88], ["Bi", "6c", 0.331, 0, 0.5464]], "relaxed_in": "r²SCAN+rVV10", "starting_structure": "a calculated one from the Materials Project"}, "values": {"filled_shells": {"K 3p": {"electrons_per_atom": 6.0, "centre_eV": -14.8, "lower_mark_eV": -15.0, "upper_mark_eV": -14.6}, "Bi 6s": {"electrons_per_atom": 1.8, "centre_eV": -8.94, "lower_mark_eV": -9.0, "upper_mark_eV": -8.9}, "Bi 6p": {"electrons_per_atom": 4.7, "centre_eV": -0.32, "lower_mark_eV": -0.9, "upper_mark_eV": 0.0}}, "shares_within_0.3_eV_of_the_valence_band_top_percent": {"Bi 6p": 90, "the rest": 9}, "shares_within_0.3_eV_of_the_conduction_band_bottom_percent": {"Bi 6s": 16, "Bi 6p": 15, "the rest": 70}, "shares_of_the_highest_filled_state_percent": {"Bi 6p": 95, "the rest": 5}, "shares_of_the_lowest_empty_state_percent": {"Bi 6s": 19, "the rest": 81}}, "ground_state": {"method": "r²SCAN+rVV10", "program": "our DFT code", "energy_above_hull_meV_per_atom": 0, "magnetic_order": "none"}, "notes_on_the_results": {"notes": ["The highest energy at which K 3p holds most of the states is −14.55 eV, and the next band begins 5.45 eV above that.", "At the conduction-band bottom the band is so light that few k-points lie near it, so the shares within 0.3 eV of it may be off by 10 points.", "The rest of the states lies in shells that aren't named, such as most elements' outer s, or in no orbital, as between the atoms. At the conduction-band bottom it is so large that the named shells are a poor description. Most metals' empty p shells aren't projected on, so their neighbours' counts and shares take in part of that weight."]}, "run_times": {"this_property": ["Our DFT code, r²SCAN+rVV10 single point with density of states (24 atoms, 48 k-points, 180-point k-mesh for the density of states): 2.0 min on 16 vCPUs (AMD EPYC)."]}}